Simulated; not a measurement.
{"formula": "Ba3Au8Bi3", "space_group": "C2/m", "property": "relaxed structure and formation energy", "method": {"name": "r²SCAN+rVV10", "program": "dft"}, "notes": ["A learned potential took the relaxation's first steps, and DFT finished it. No distortion of lower symmetry was looked for, except any that an order of spins or orbitals brings, so the crystal may be unstable against one.", "The values with spin–orbit coupling rest on a further run, with no atom moved. All the others leave it out. In our tests on four compounds of Pb, formation energies lay 0.12 eV per atom below measured enthalpies on average without the coupling, and 0.03 below with it.", "The hull is built from a list of measured and predicted phases of these elements, in the same method. Most of those were relaxed by a learned potential and then loosely by DFT, which in a few left the potential's cell as it was.", "In our tests the cohesive energies of 22 transition metals missed by 0.4 eV per atom on average, and a compound carries its elements' errors in proportion.", "Without spin–orbit coupling, which lowers free atoms of Tl, Pb, Bi and Po, the cohesive energy is too high.", "The states at the Fermi level are averaged over about 0.1 eV.", "A label such as Ba1 counts that element's sites, in the structure's order.", "The formation energy is relative to bcc Ba, fcc Au and rhombohedral Bi.", "Our list of phases has no other structure of this formula, so none was compared."], "values": {"formation_energy_eV_per_atom": -0.532, "energy_above_hull_meV_per_atom": 66, "cohesive_energy_eV_per_atom": 3.73, "band_gap_eV": 0.0, "states_at_fermi_level_per_eV_per_atom": 0.34, "unenhanced_sommerfeld_coefficient_mJ_per_K2_per_mol_of_atoms": 0.79, "density_g_per_cm3": 11.93, "volume_Å3_per_atom": 26.0, "magnetic_order": "none", "formation_energy_with_spin_orbit_eV_per_atom": -0.506, "band_gap_with_spin_orbit_eV": 0.0, "states_at_fermi_level_with_spin_orbit_per_eV_per_atom": 0.34, "dimensions_of_bonding": 3, "is_polar": false, "nearest_neighbours_Å": {"Au–Au": 2.76, "Au–Bi": 2.84, "Ba–Au": 3.22}, "neighbours": {"Ba1": "12 Au at 3.22 to 3.88 Å and 4 Bi at 3.81 Å", "Ba2": "10 Au at 3.36 to 3.71 Å and 5 Bi (2 at 3.63, 2 at 3.80 and 1 at 4.03 Å)", "Au1": "4 Au (2 at 2.76 and 2 at 3.04 Å), 1 Bi at 2.98 Å and 4 Ba (1 at 3.22, 2 at 3.36 and 1 at 3.57 Å)", "Au2": "4 Bi (2 at 2.86, 1 at 2.95 and 1 at 2.98 Å), 2 Au at 3.02 Å and 3 Ba (1 at 3.52 and 2 at 3.62 Å)", "Au3": "3 Au (2 at 2.76 and 1 at 2.84 Å), 1 Bi at 2.84 Å and 5 Ba (2 at 3.47, 2 at 3.49 and 1 at 3.51 Å)", "Au4": "5 Au (1 at 2.84, 2 at 3.02 and 2 at 3.04 Å), 3 Bi (1 at 2.96 and 2 at 3.14 Å) and 4 Ba (1 at 3.49, 1 at 3.71 and 2 at 3.88 Å)", "Bi1": "8 Au (2 at 2.95, 2 at 2.98 and 4 at 3.14 Å) and 4 Ba at 3.80 Å", "Bi2": "5 Au at 2.84 to 2.98 Å, 5 Ba (2 at 3.63, 2 at 3.81 and 1 at 4.03 Å) and 2 Bi at 3.90 Å"}, "lowest_mixture_of_other_formulas": [{"formula": "BaAu5", "space_group": "P6/mmm", "share_of_atoms": 0.429, "formation_energy_eV_per_atom": -0.462, "structure_is_from": "the Materials Project"}, {"formula": "BaAu2Bi2", "space_group": "P2_1/m", "share_of_atoms": 0.357, "formation_energy_eV_per_atom": -0.57, "structure_is_by_analogy": true}, {"formula": "BaAuBi", "space_group": "P6_3/mmc", "share_of_atoms": 0.214, "formation_energy_eV_per_atom": -0.918}], "energy_above_that_mixture_meV_per_atom": 66}, "structure": {"cell": {"a": 17.991, "b": 4.756, "c": 10.231, "beta": 123.76}, "sites": [["Ba", "2a", 0, 0, 0], ["Ba", "4i", 0.3037, 0, 0.3428], ["Au", "4i", 0.117, 0, 0.378], ["Au", "4i", 0.1316, 0, 0.8435], ["Au", "4i", 0.3568, 0, 0.7286], ["Au", "4i", 0.4926, 0, 0.2924], ["Bi", "2c", 0, 0, 0.5], ["Bi", "4i", 0.3262, 0, 0.9726]], "relaxed_in": "r²SCAN+rVV10", "before_relaxation": {"source": "a calculated one from the Alexandria database", "space_group": "C2/m", "cell": {"a": 18.296, "b": 4.852, "c": 10.324, "beta": 122.57}, "sites": [["Ba", "2a", 0, 0, 0], ["Ba", "4i", 0.3032, 0, 0.3486], ["Au", "4i", 0.1162, 0, 0.3762], ["Au", "4i", 0.1334, 0, 0.8385], ["Au", "4i", 0.361, 0, 0.7375], ["Au", "4i", 0.4913, 0, 0.2934], ["Bi", "2c", 0, 0, 0.5], ["Bi", "4i", 0.3261, 0, 0.978]]}}, "notes_on_the_results": {"notes": ["The relaxed crystal is itself among the listed phases, one from Alexandria.", "No lower state came from starting with parallel or opposed spins."], "on_the_method": {"known_error": "On compounds with a large volume per atom in our tests, it missed measured formation enthalpies by 0.06 eV per atom and volumes by 1.7% on average. Its competing phases and elements may have used any of our builds. Put on one zero, their energies agreed within 0.13 meV per atom in nine of ten, but about one magnetic run in fifty ended in another state."}}, "run_times": {"relaxation_and_ground_state": ["The learned potential PET-MAD, first guess at the structure, which DFT may not use (14 atoms): 13 s on 4 vCPUs (AMD EPYC).", "r²SCAN+rVV10 single point, 11 runs: from 9 s (14 atoms, 96 k-points, spin-polarised, light settings) to 30 s (28 atoms, 48 k-points, spin-polarised, light settings) on 16 vCPUs, summing to 3.5 min.", "r²SCAN+rVV10 relaxation (14 atoms, 120 k-points, 7 steps): 26 s on 16 vCPUs (AMD EPYC).", "r²SCAN+rVV10 single point with band energies (14 atoms, 135 k-points, bands at 218 k-points): 41 s on 16 vCPUs (AMD EPYC).", "r²SCAN+rVV10 single point with density of states (14 atoms, 60 k-points, 480-point k-mesh for the density of states): 23 s on 16 vCPUs (AMD EPYC).", "r²SCAN+rVV10+SOC single point with density of states (14 atoms, 60 k-points, 480-point k-mesh for the density of states): 90 s on 16 vCPUs (AMD EPYC).", "Together these used 1.7 vCPU-hours."]}}